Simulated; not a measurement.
{"formula": "Fe3Ir", "space_group": "P2/m", "property": "orbital make-up of the electronic states", "method": {"name": "r²SCAN, with Löwdin's projections of the states", "program": "our DFT code", "known_error": "In our tests on 61 crystals, our DFT code and VASP agreed within 0.05 eV on a centre and 1 point on a share nine times in ten, but another choice of orbitals often changes a share by 10 to 60% of itself, and typically moves a centre by 0.1 eV, or by 0.3 for an early metal's d and 0.7 for a metal's p."}, "notes": ["Our DFT code projects the states on free atoms' orbitals, made orthogonal by Löwdin's method, and our own script averages over energy, so counts and shares are approximate.", "A shell's centre is the mean energy of the middle 80% of its filled states, over all its element's atoms, and its marks are the means around their 10% and 90% points. Its count includes its share of the bonds, so a formally empty shell has one too.", "Energies are from the Fermi level, and states are counted down to −12 eV. A shell may have gaps between its marks, so its centre is a mean and needn't be a level. Weight in a distant band can pull a mark far out, and the centre too.", "Densities of states are of both spins, and are converged to about 5%, except beside narrow peaks and in dips. Those at the Fermi level are averaged over about 0.1 eV, so beside a steep edge they take in its tail.", "The rest of the states lies in shells that aren't named, such as most elements' outer s, or in no orbital, as between the atoms. Most metals' empty p shells aren't projected on, so their neighbours' counts and shares take in part of that weight.", "These states are calculated without spin–orbit coupling, which would split Ir 5d.", "The remaining notes are on the crystal's structure and ground state.", "r²SCAN puts the magnetic metals Cr, Fe and Co too low in energy beside many of their compounds, so one that has been made can seem unstable, most of all where that element is among its competing phases.", "The magnetic orders were compared without spin–orbit coupling, which is strong on Ir, and can change which is lowest.", "r²SCAN can give a metal moments that are too large, or that the real one lacks, and can choose the wrong order."], "values": {"filled_shells": {"Fe 3d": {"electrons_per_atom": 6.7, "centre_eV": -2.85, "lower_mark_eV": -5.0, "upper_mark_eV": -0.9}, "Ir 5d": {"electrons_per_atom": 8.1, "centre_eV": -3.54, "lower_mark_eV": -5.8, "upper_mark_eV": -1.0}}, "states_at_the_fermi_level_per_eV_per_atom": 0.36, "mean_states_per_eV_per_atom_in_ranges_from_the_fermi_level": {"−1.5 to 0 eV": 1.05, "−0.3 to 0 eV": 0.36, "0 to 0.3 eV": 0.45, "0 to 1.5 eV": 0.66}, "shares_at_the_fermi_level_percent": {"Fe 3d": 57, "Ir 5d": 24, "the rest": 19}, "states_at_the_fermi_level_per_eV_per_atom_of_its_element": {"Fe 3d": 0.27, "Ir 5d": 0.35}}, "structure": {"cell": {"a": 2.624, "b": 4.105, "c": 4.83, "beta": 100.53}, "sites": [["Fe", "1a", 0, 0, 0], ["Fe", "2n", 0.2424, 0.5, 0.7573], ["Ir", "1g", 0.5, 0, 0.5]], "relaxed_in": "r²SCAN", "starting_structure": "a calculated one from the Alexandria database"}, "ground_state": {"method": "r²SCAN", "program": "our DFT code", "energy_above_hull_meV_per_atom": 61, "magnetic_order": "ferromagnetic"}, "notes_on_the_results": {"notes": ["Within 1.5 eV of the Fermi level the density of states, per eV and atom and averaged over about 0.1 eV, is highest (1.52) at −1.25 eV. Within 1.5 eV of the Fermi level it is lowest (0.33) at −0.10 eV.", "The remaining notes are on the crystal's structure and ground state.", "The crystal lies 61 meV per atom above another structure of this formula, one built by analogy with a form of Fe₃Co, in space group P4/mmm."]}, "run_times": {"this_property": ["Our DFT code, r²SCAN single point with density of states (4 atoms, 1,008 k-points, 5,600-point k-mesh for the density of states, spin-polarised): 53 s on 16 vCPUs (Intel Xeon)."]}}